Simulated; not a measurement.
{"formula": "LiAmCl4", "space_group": "I4_1/a", "property": "relaxed structure and formation energy", "method": {"name": "r²SCAN", "program": "dft", "known_error": "On compounds of Pa to Cm in our tests, with or without rVV10, it missed over 50 measured formation enthalpies by 0.07 to 0.08 eV per atom and 147 volumes by 2.2% on average."}, "notes": ["DFT took every step of the relaxation. No distortion of lower symmetry was looked for, except any that an order of spins or orbitals brings, so the crystal may be unstable against one.", "The values with spin–orbit coupling rest on a further run, with no atom moved and the spins started along c. All the others leave it out. With Pa to Cm we haven't tested the coupling's effect on the formation energy against measurement, and it can differ much between functionals and between programs.", "The hull is built from a list of measured and predicted phases of these elements, in the same method. Most of those were relaxed by a learned potential and then loosely by DFT, which in a few left the potential's cell as it was.", "In our tests the cohesive energies of Th to Cm missed by up to 1 eV per atom.", "The density takes Am's mass number as 243.", "The formation energy is relative to bcc Li, distorted double hcp Am (antiferromagnetic in r²SCAN, unlike the real metal) and Cl₂ molecules.", "Our list of phases has no other structure of this formula, so none was compared.", "Nearly all the compounds of Am from which the hull is built are copies of like elements' compounds, so a missing competing phase is likelier than usual.", "A partly filled 5f shell has several states in r²SCAN, and a calculation can end in one that is up to 0.1 eV per atom above the lowest, with another gap and another ranking of the magnetic orders. In our tests against measurement, r²SCAN bound trivalent americium too weakly, by about 0.8 eV for each Am atom, and tetravalent by 0.4. So it can make americium divalent where it really isn't.", "The moments on americium are the spins alone, without the orbital moment. In trivalent americium, the usual kind, the orbital moment cancels the spin, so americium may really have no moment.", "Americium has no stable isotope, so this crystal is radioactive.", "Its two gaps alone don't show whether spin–orbit coupling has inverted the bands.", "With spin–orbit coupling a gap in r²SCAN is usually too narrow, unless the bands are inverted, so it needn't be nearer the real one than the gap without.", "r²SCAN can choose the wrong magnetic order, or give one to a crystal that really has none."], "caution": "Some of these results are doubtful; see the notes after them.", "structure": {"origin_choice": 2, "cell": {"a": 6.509, "c": 13.377}, "sites": [["Li", "4a", 0, 0.25, 0.125], ["Am", "4b", 0, 0.25, 0.625], ["Cl", "16f", 0.1738, 0.0243, 0.79]], "relaxed_in": "r²SCAN", "before_relaxation": {"source": "a guess, made by putting other elements into another crystal's structure, with its cell estimated from like compounds, by learned potentials and a fit to DFT's volumes", "space_group": "I4_1/a", "origin_choice": 2, "cell": {"a": 6.508, "c": 13.287}, "sites": [["Li", "4a", 0, 0.25, 0.125], ["Am", "4b", 0, 0.25, 0.625], ["Cl", "16f", 0.1694, 0.0314, 0.7947]]}}, "values": {"formation_energy_eV_per_atom": -2.245, "energy_above_hull_meV_per_atom": 0, "cohesive_energy_eV_per_atom": 3.75, "band_gap_eV": 0.62, "gap_is_direct": true, "least_direct_gap_eV": 0.62, "density_g_per_cm3": 4.59, "volume_Å3_per_atom": 23.61, "magnetic_order": "ferromagnetic", "kind_of_order_is_decided_in_this_method": false, "net_moment_μB_per_formula_unit": 6.0, "formation_energy_with_spin_orbit_eV_per_atom": -2.26, "band_gap_with_spin_orbit_eV": 0.32, "dimensions_of_bonding": 3, "is_polar": false, "nearest_neighbours_Å": {"Li–Cl": 2.4, "Am–Cl": 2.82}, "neighbours": {"Li": "4 Cl at 2.40 Å [LiCl₄ tetrahedron, angles 103 to 123°]", "Am": "8 Cl (4 at 2.82 and 4 at 2.88 Å) [AmCl₈ triangular dodecahedron]", "Cl": "1 Li at 2.40 Å and 2 Am at 2.82 and 2.88 Å"}, "lowest_mixture_of_other_formulas": [{"formula": "AmCl3", "space_group": "P6_3/m", "share_of_atoms": 0.667, "formation_energy_eV_per_atom": -2.318}, {"formula": "LiCl", "space_group": "Fm-3m", "share_of_atoms": 0.333, "formation_energy_eV_per_atom": -2.071, "structure_is_from": "the Materials Project"}], "energy_above_that_mixture_meV_per_atom": -9}, "notes_on_the_results": {"notes": ["The lowest orders that were compared lie within 1 meV per magnetic atom of each other, so in this method the crystal would order only below about 10 K, if at all, unless other pairs of spins couple more strongly.", "Through its 4 Cl, Li shares corners with 8 Am. Through its 8 Cl, Am shares edges with 4 Am, and corners with 8 Li.", "The relaxed crystal is itself among the listed phases, one built by analogy with a form of LiGdCl₄.", "The magnetic order is undecided, since the lowest states are too close to rank with confidence.", "The gap depends on the order: in r²SCAN and on the same k-points, another state, with opposed spins and no net moment, has a gap that is 0.18 eV wider.", "The band gap is direct, at Γ. Both edges of the gap belong to the majority spin. r²SCAN puts the filled 5f levels of americium too high and the empty ones too low, so the real gap may be much wider than r²SCAN's, as it was by 1.5 to 2 eV in our tests of three dioxides."]}, "run_times": {"relaxation_and_ground_state": ["r²SCAN single point, 5 runs (12 atoms, spin-polarised): from 30 s (32 k-points) to 1.9 min (128 k-points) on 4 vCPUs (Intel Xeon), summing to 4.9 min.", "r²SCAN single point, 4 runs (24 atoms, 32 k-points, spin-polarised, light settings): 25 to 42 s each on 16 vCPUs (Intel Xeon), summing to 2.4 min.", "r²SCAN relaxation (12 atoms, 75 k-points, spin-polarised, 6 steps): 50 s on 16 vCPUs (Intel Xeon).", "r²SCAN single point with band energies (12 atoms, 128 k-points, bands at 80 k-points, spin-polarised): 33 s on 16 vCPUs (Intel Xeon).", "r²SCAN single point with band energies, 2 runs (12 atoms, spin-polarised): 63 s (4×4×4 k-mesh, bands at 10 k-points) and 87 s (128 k-points, bands at 3 k-points) on 4 vCPUs (Intel Xeon).", "r²SCAN+SOC single point with band energies, 2 runs (12 atoms, 4×4×4 k-mesh): 1.9 min (bands at 10 k-points) and 3.9 min (with a search for the band edges over many further k-points) on 16 vCPUs (Intel Xeon).", "Together these used 3.1 vCPU-hours."]}}